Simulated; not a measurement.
{"formula": "TiAsSe", "space_group": "Immm", "property": "band gap", "method": {"name": "HSE06, without phonons or spin–orbit coupling", "program": "dft", "known_error": "In our tests HSE06 closed several narrow gaps, of up to 0.3 eV, and an optical one of 0.75 eV. A zero can also be false where the real crystal has a lower symmetry."}, "notes": ["The calculation keeps the crystal's symmetry, so it could miss a gap that needs orbitals or charges to order, or atoms to pair."], "values": {"band_gap_eV": 0.0}, "structure": {"cell": {"a": 3.492, "b": 5.086, "c": 12.191}, "sites": [["Ti", "4i", 0, 0, 0.3703], ["As", "4g", 0, 0.2432, 0], ["Se", "4j", 0.5, 0, 0.2116]], "relaxed_in": "r²SCAN", "starting_structure": "a calculated one from the Alexandria database"}, "ground_state": {"method": "r²SCAN", "program": "dft", "energy_above_hull_meV_per_atom": 20, "band_gap_eV": 0.0, "magnetic_order": "none"}, "notes_on_the_results": {"notes": ["The valence and conduction bands overlap, by at least 0.30 eV."]}, "run_times": {"this_property": ["HSE06 single point with band energies (6 atoms, 243 k-points, bands at 12 k-points): 25 s on 16 vCPUs (AMD EPYC).", "HSE06 single point (6 atoms, 243 k-points): 20 s on 16 vCPUs (AMD EPYC).", "Together these used 12 vCPU-minutes."]}}